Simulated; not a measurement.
{"material": "amorphous SiO₂/largely crystalline HfO₂ with an oxide layer of In, at 3.6×10¹⁴ cations/cm²", "family": "thinner and thicker dipole layers between amorphous silica and largely crystalline hafnia", "design": {"dopant": "In", "codopant": null, "share": 50, "cations": 4}, "added_cations_1e14_per_cm2": {"In": 3.63}, "method": "Learned potentials made this structure. NEP89 quenched the two films, and PET-MAD relaxed them, and then, with every mass set to 25 u, melted the middle of the stack at 5000 K, held it at 3200 K for 4.5 ps, cooled it to 1400 K in 9 ps and then to 100 K, and relaxed it. r²SCAN at 500 eV (PAW, Γ point, dipole correction) then relaxed it for up to 12 steps, towards 0.12 eV/Å. Atoms tagged 0 stayed where the potentials put them, and those tagged 2 moved as one body. The undoped stacks' and crystalline oxides' values were calculated beforehand in the DFT code, with the same PAW files. A threshold shift is the vacuum step of a blank, which is the same stack with a layer of HfO₂, less this stack's. The blank's layer has as many cations as this one. What HSE06 adds to the blank is taken from a blank with eight. No cell was tested for whether bonds still join the silica to the hafnia.", "check_against_measurements": "At this dose the method failed its check. With La, Al and Y, mean shifts from the blank were 0.165 V off, where predicting no shift gives 0.166, though the three came out in the measured order. From the stack with no layer, which wasn't the check's zero, they were 0.05 V off. The measured values were interpolated or scaled from other doses, and the other elements and quantities are unchecked at this one. No measured shift was compared for In.", "limits": "There is no silicon channel, gate metal or fixed charge, and the layer was put at the interface by hand. The potentials have no explicit long-range electrostatics. PET-MAD's energies favour large dipoles more than r²SCAN's do, so it probably exaggerates differences between layers. The slab's free faces can set its gap. The melt's height is fixed by an assumed volume for each oxide, which the added thickness mostly repeats.", "note": "This is one small glass. Its step scatters from glass to glass by 0.6 to 1.2 V, depending on the layer, so only the mean of many is a prediction. A state's shares are as the DFT code divides it among the atoms, and another division would give other shares.", "zero_of_the_shifts": "The blank only adds HfO₂ to HfO₂, which should shift nothing, yet its vacuum step lies 0.21 ± 0.05 V from that of the stack with no layer, for an unknown cause. So the zero of these shifts is unsure by about that much, and those from the blank were mostly more negative than the measured ones. This layer's mean shift is negative from the blank and positive from the stack with no layer, so the calculation doesn't show which way it moves a threshold.", "threshold_shift_of_all_cells_V": {"mean": -0.152, "standard_error": 0.062, "cells": 127, "mean_from_the_stack_with_no_layer": 0.06}, "r2SCAN": {"vacuum_step_hafnia_less_silica_eV": -1.394, "slab_gap_eV": 3.385, "highest_filled_state_shares": {"Si": 0.01, "O": 0.93, "Hf": 0.02, "In": 0.05}, "lowest_empty_state_shares": {"Si": 0.02, "O": 0.49, "Hf": 0.05, "In": 0.44}, "threshold_shift_V": -0.426, "largest_force_left_eV_per_angstrom": 0.089, "dopants": {"In": {"effective_coordination_number": 4.32, "oxygen_bond_angstrom": 2.111, "share_of_its_oxygens_on_Si": 0.36, "share_of_its_oxygens_on_Hf": 0.71}}, "Si_O_Si_bridges": 45, "oxygens_on_one_Si": 6, "O_O_bonds": 0}, "structure_from_the_learned_potentials": {"cell_angstrom": [10.5, 10.5, 28.0], "elements": "Si Si Si O O O O O Si O O O O O O O O O Si O Si O O O Si O O O O O Si O Si O O Si Si O Si Si Si O O O Si O O O Si O O Si O Si Si O O O O O O O O Si O O O Si Si O Si Si Hf O O Hf Hf O Hf O O O O O O Hf O Hf O Hf Hf O O Hf Hf O O O O Hf O O Hf O O O O Hf Hf Hf O Hf O O O O O Hf O O O O O Hf O Hf Hf O Hf O O O Hf O Hf O O O O O Hf O O O In O O O In O In O O In", "tags": "1010001100100101101101001010101101011000111101100110110100011001010110001221222122211212222212121222111211211122111121211121212211112222212111211111111111", "positions_angstrom": [[5.137, 9.394, 10.791], [5.356, 6.507, 5.964], [5.52, 1.575, 9.297], [4.18, 5.397, 5.803], [1.628, 4.806, 5.731], [1.114, 8.47, 7.898], [4.748, 2.446, 10.411], [4.776, 4.127, 12.341], [8.049, 5.33, 6.176], [6.78, 2.412, 8.628], [9.255, 3.833, 12.024], [6.089, 2.103, 6.112], [2.906, 4.525, 8.027], [3.034, 2.151, 12.441], [0.042, 10.028, 6.099], [6.765, 3.262, 14.899], [6.607, 6.006, 11.797], [6.75, 5.894, 5.37], [3.23, 5.531, 9.266], [5.632, 9.182, 12.296], [1.043, 8.726, 6.306], [5.507, 8.1, 9.857], [2.514, 9.02, 5.746], [9.442, 9.755, 8.432], [0.352, 2.037, 9.499], [4.476, 9.098, 7.65], [3.491, 9.502, 10.713], [7.927, 3.803, 6.684], [1.82, 10.328, 12.546], [8.487, 1.21, 6.881], [9.508, 3.724, 10.431], [1.411, 1.338, 10.5], [0.017, 8.71, 9.056], [1.857, 5.56, 13.305], [3.513, 2.834, 6.09], [1.651, 1.382, 12.112], [9.52, 2.755, 13.241], [0.571, 7.324, 5.645], [4.574, 1.642, 6.463], [4.758, 7.742, 8.484], [4.53, 2.587, 11.997], [9.27, 2.126, 10.02], [5.834, 0.172, 10.047], [5.638, 1.745, 12.812], [0.358, 5.767, 6.084], [0.55, 3.643, 9.804], [0.808, 9.26, 10.333], [5.62, 6.753, 7.546], [9.351, 6.058, 8.61], [2.238, 5.614, 10.574], [8.81, 4.938, 9.654], [4.083, 9.208, 6.069], [4.706, 5.209, 9.915], [2.488, 6.301, 12.041], [9.804, 0.37, 7.303], [9.71, 7.375, 9.457], [4.896, 7.964, 5.345], [0.142, 5.61, 7.705], [4.504, 1.344, 8.068], [6.034, 8.459, 15.001], [4.122, 6.545, 12.15], [0.369, 1.413, 8.008], [4.37, 0.25, 5.645], [5.164, 5.434, 11.464], [9.456, 5.36, 5.349], [1.887, 7.807, 12.136], [3.315, 7.041, 8.65], [2.04, 9.222, 11.375], [6.72, 1.89, 14.006], [8.207, 6.273, 7.496], [3.06, 4.377, 6.404], [7.349, 2.369, 7.092], [6.399, 7.25, 16.628], [9.91, 5.189, 22.599], [6.413, 7.996, 22.654], [8.213, 10.33, 18.472], [1.163, 9.147, 22.224], [9.912, 10.439, 22.6], [8.16, 3.896, 22.228], [1.704, 6.067, 16.83], [1.162, 7.677, 20.833], [1.16, 5.153, 20.641], [2.91, 5.189, 22.595], [1.076, 0.99, 17.047], [0.382, 1.951, 12.903], [2.912, 1.314, 21.125], [6.895, 6.229, 14.837], [8.164, 9.146, 22.228], [6.408, 2.746, 22.655], [6.411, 1.31, 21.13], [1.161, 3.897, 22.223], [8.159, 2.426, 20.842], [6.498, 3.651, 18.567], [2.912, 6.563, 21.125], [8.145, 4.876, 18.586], [4.67, 10.402, 20.642], [4.995, 8.679, 17.422], [2.912, 7.999, 22.65], [4.667, 5.154, 20.643], [4.662, 3.897, 22.225], [2.941, 3.767, 18.783], [2.955, 6.288, 19.025], [1.099, 10.082, 18.497], [8.162, 7.676, 20.839], [7.876, 8.681, 17.302], [8.158, 6.169, 17.045], [8.161, 5.15, 20.645], [3.041, 7.57, 17.368], [9.718, 7.625, 17.329], [2.817, 2.296, 17.35], [4.664, 7.678, 20.837], [9.909, 1.311, 21.128], [2.864, 9.04, 18.814], [9.98, 3.802, 18.788], [1.069, 8.531, 17.12], [6.424, 6.218, 18.969], [8.161, 10.401, 20.645], [6.615, 2.463, 16.772], [6.411, 5.187, 22.602], [9.881, 1.115, 18.991], [4.678, 6.131, 16.968], [9.958, 6.882, 15.355], [1.16, 10.402, 20.641], [9.999, 2.386, 17.341], [9.915, 7.999, 22.651], [4.482, 10.258, 18.544], [4.665, 9.147, 22.226], [1.159, 2.426, 20.834], [1.271, 4.942, 18.467], [8.305, 1.146, 16.966], [6.328, 0.715, 18.775], [10.012, 6.338, 18.878], [6.413, 6.561, 21.129], [4.662, 2.428, 20.836], [9.911, 6.562, 21.127], [6.412, 10.437, 22.604], [2.913, 10.44, 22.594], [9.768, 3.579, 14.598], [2.91, 2.749, 22.649], [4.642, 3.16, 16.977], [4.749, 4.812, 18.497], [2.904, 1.104, 19.01], [9.912, 2.749, 22.652], [9.836, 9.117, 18.797], [8.548, 5.106, 15.128], [3.881, 0.565, 16.737], [1.209, 3.483, 16.936], [8.348, 3.649, 16.872], [6.181, 7.419, 13.221], [8.234, 1.733, 13.388], [4.605, 9.805, 15.289], [6.156, 0.904, 15.205], [3.108, 8.144, 15.343], [1.454, 6.842, 14.837]]}, "structure_after_r2SCAN": {"cell_angstrom": [10.5, 10.5, 28.0], "elements": "Si Si Si O O O O O Si O O O O O O O O O Si O Si O O O Si O O O O O Si O Si O O Si Si O Si Si Si O O O Si O O O Si O O Si O Si Si O O O O O O O O Si O O O Si Si O Si Si Hf O O Hf Hf O Hf O O O O O O Hf O Hf O Hf Hf O O Hf Hf O O O O Hf O O Hf O O O O Hf Hf Hf O Hf O O O O O Hf O O O O O Hf O Hf Hf O Hf O O O Hf O Hf O O O O O Hf O O O In O O O In O In O O In", "tags": "1010001100100101101101001010101101011000111101100110110100011001010110001221222122211212222212121222111211211122111121211121212211112222212111211111111111", "positions_angstrom": [[5.131, 9.427, 10.739], [5.356, 6.507, 5.964], [5.527, 1.577, 9.282], [4.18, 5.397, 5.803], [1.628, 4.806, 5.731], [1.114, 8.47, 7.898], [4.753, 2.454, 10.38], [4.92, 4.17, 12.283], [8.049, 5.33, 6.176], [6.78, 2.412, 8.628], [9.475, 3.961, 12.035], [6.089, 2.103, 6.112], [2.906, 4.525, 8.027], [3.182, 2.161, 12.466], [0.042, 10.028, 6.099], [6.946, 3.398, 14.692], [6.697, 6.093, 11.665], [6.75, 5.894, 5.37], [3.267, 5.523, 9.252], [5.568, 9.244, 12.267], [1.043, 8.726, 6.306], [5.519, 8.112, 9.846], [2.514, 9.02, 5.746], [9.442, 9.755, 8.432], [0.423, 2.057, 9.491], [4.476, 9.098, 7.65], [3.494, 9.539, 10.593], [7.927, 3.803, 6.684], [1.914, 10.357, 12.49], [8.487, 1.21, 6.881], [9.622, 3.766, 10.434], [1.544, 1.401, 10.458], [0.017, 8.71, 9.056], [1.985, 5.63, 13.302], [3.513, 2.834, 6.09], [1.799, 1.42, 12.071], [9.708, 2.828, 13.212], [0.571, 7.324, 5.645], [4.574, 1.642, 6.463], [4.758, 7.742, 8.484], [4.655, 2.629, 11.968], [9.374, 2.152, 10.108], [5.877, 0.179, 10.01], [5.805, 1.785, 12.721], [0.358, 5.767, 6.084], [0.62, 3.673, 9.724], [0.796, 9.292, 10.33], [5.62, 6.753, 7.546], [9.351, 6.058, 8.61], [2.293, 5.587, 10.568], [8.841, 4.925, 9.654], [4.083, 9.208, 6.069], [4.762, 5.218, 9.856], [2.582, 6.314, 12.002], [9.804, 0.37, 7.303], [9.718, 7.372, 9.462], [4.896, 7.964, 5.345], [0.142, 5.61, 7.705], [4.504, 1.344, 8.068], [6.293, 8.648, 14.827], [4.206, 6.576, 12.066], [0.369, 1.413, 8.008], [4.37, 0.25, 5.645], [5.258, 5.482, 11.389], [9.456, 5.36, 5.349], [1.974, 7.833, 12.078], [3.315, 7.041, 8.65], [2.076, 9.254, 11.313], [6.922, 1.997, 13.882], [8.207, 6.273, 7.496], [3.06, 4.377, 6.404], [7.349, 2.369, 7.092], [6.676, 7.51, 16.469], [10.174, 5.502, 22.33], [6.677, 8.309, 22.386], [8.496, 10.65, 18.204], [1.427, 9.46, 21.955], [10.176, 10.752, 22.331], [8.424, 4.21, 21.959], [1.943, 6.396, 16.607], [1.426, 7.99, 20.564], [1.424, 5.466, 20.372], [3.174, 5.502, 22.326], [1.321, 1.309, 16.747], [0.555, 2.019, 12.868], [3.176, 1.626, 20.856], [7.155, 6.385, 14.683], [8.427, 9.459, 21.959], [6.672, 3.06, 22.386], [6.674, 1.623, 20.861], [1.425, 4.21, 21.954], [8.423, 2.739, 20.573], [6.724, 3.954, 18.379], [3.176, 6.876, 20.856], [8.385, 5.167, 18.346], [4.934, 10.716, 20.373], [5.267, 8.954, 17.22], [3.176, 8.312, 22.381], [4.931, 5.466, 20.374], [4.926, 4.21, 21.956], [3.178, 4.059, 18.52], [3.222, 6.587, 18.77], [1.363, 10.417, 18.212], [8.426, 7.989, 20.57], [8.141, 8.974, 17.091], [8.47, 6.468, 16.825], [8.424, 5.463, 20.376], [3.319, 7.874, 17.14], [9.987, 7.939, 17.102], [3.058, 2.597, 17.06], [4.928, 7.99, 20.568], [10.173, 1.624, 20.859], [3.117, 9.358, 18.552], [10.23, 4.122, 18.47], [1.325, 8.865, 16.836], [6.689, 6.549, 18.684], [8.425, 10.714, 20.376], [6.84, 2.699, 16.616], [6.675, 5.5, 22.333], [10.154, 1.443, 18.706], [4.922, 6.414, 16.729], [10.197, 7.13, 15.108], [1.424, 10.715, 20.372], [10.249, 2.717, 16.99], [10.178, 8.312, 22.382], [4.734, 10.568, 18.261], [4.929, 9.46, 21.957], [1.423, 2.739, 20.565], [1.52, 5.24, 18.208], [8.596, 1.43, 16.684], [6.588, 1.064, 18.456], [10.287, 6.665, 18.65], [6.677, 6.874, 20.86], [4.926, 2.741, 20.567], [10.175, 6.875, 20.858], [6.676, 10.75, 22.335], [3.177, 10.753, 22.325], [9.952, 3.607, 14.607], [3.173, 3.062, 22.38], [4.892, 3.442, 16.755], [4.975, 5.089, 18.247], [3.153, 1.417, 18.734], [10.176, 3.062, 22.384], [10.116, 9.439, 18.54], [8.87, 5.356, 14.94], [4.091, 0.819, 16.456], [1.478, 3.812, 16.654], [8.504, 3.944, 16.662], [6.331, 7.503, 13.114], [8.427, 1.811, 13.259], [4.847, 10.033, 14.98], [6.421, 1.027, 15.101], [3.376, 8.417, 15.096], [1.696, 7.18, 14.633]]}, "run_times": ["melt and quench of 2 cells with the learned potential PET-MAD, 64 runs (154 atoms): 1,990 to 5,156 s each on 4 vCPUs (AMD EPYC, Intel Xeon).", "r²SCAN relaxation, 127 runs (154 atoms): 94 to 569 s each on 16 vCPUs (AMD EPYC, Intel Xeon).", "HSE06 single point, 4 runs (154 atoms): 332 to 412 s each on 16 vCPUs (AMD EPYC)."]}